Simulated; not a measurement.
{"formula": "Sc3Ag4Sn4", "space_group": "Immm", "property": "optical response and colour of a metal", "method": {"name": "r²SCAN", "program": "dft", "known_error": "In our tests on 21 metals, its reflectance near 633 nm missed the measured one by 4 percentage points in the median, but by 19 to 28 in copper, TiN and AuAl₂, and in an earlier test by 38 in VN."}, "notes": ["The spectrum is that of independent particles, without local fields or spin–orbit coupling. The free electrons' damping isn't calculated, but taken as 0.1 eV. The transitions between bands are smeared by 0.1 eV, and their lifetimes, which would smooth peaks and dips, are left out.", "A reflectance is a flat surface's at normal incidence, and the colour is that of its mirror reflection in daylight. They and ε are means over polarisations. The film is free-standing and has that mean ε, and the sunlight is AM1.5G. The sphere is far smaller than the wavelength, and a value for a range is a mean over photon energy.", "r²SCAN puts the filled d bands of Ag too high, so any transitions from them begin too low, in a true metal by some tenths of an eV.", "The lowest plasmon is taken as the first energy at which ε₁ rises through zero with an ε₂ under 2, or under 5 if that zero is sharp. The strongest peak of energy loss can lie far higher. Over 8 eV ε₁ often grazes zero, so the plasmon can be many eV wide, and another zero could have counted. Its energy hasn't been tested against measurement.", "The remaining notes are on the crystal's structure and ground state.", "r²SCAN puts grey tin, the reference for Sn, about 0.1 eV per atom too far below white tin, the metal (against the real difference in Mehl et al., arXiv:2010.07168). So a metal's formation energy can be about 0.1 eV too high for each Sn atom, as our fit to measured intermetallics also finds, with a wide scatter. That changes its energy above the hull only where elemental Sn is a competing phase."], "structure": {"cell": {"a": 4.419, "b": 7.348, "c": 14.707}, "sites": [["Sc", "2a", 0, 0, 0], ["Sc", "4j", 0.5, 0, 0.3746], ["Ag", "8l", 0, 0.2965, 0.3249], ["Sn", "4h", 0, 0.196, 0.5], ["Sn", "4i", 0, 0, 0.2119]], "relaxed_in": "r²SCAN", "starting_structure": "a guess, made by putting other elements into a structure that a learned potential had relaxed, and scaling its cell"}, "values": {"unscreened_plasma_energy_of_free_electrons_eV": 2.87, "least_unscreened_plasma_energy_over_polarisations_eV": 2.0, "polarisation_of_plasmon_and_onset": "along a", "lowest_plasmon_eV": 12.29, "interband_onset_eV": null, "reflectance_percent": {"450 nm": 53, "550 nm": 54, "633 nm": 53, "650 nm": 53}, "permittivity_at_633_nm": {"ε1": 5.5, "ε2": 24}, "interband_ε2": {"0.5 eV": 34, "0.75 eV": 23, "1 eV": 21, "1.25 eV": 20, "1.5 eV": 24, "2 eV": 23, "3 eV": 15, "5 eV": 7.1}, "colour_CIELAB": {"L*": 78, "a*": -1, "b*": 1, "C*": 1}, "sunlight_absorbed_by_an_opaque_piece_percent": 47, "daylight_through_a_10_nm_film_percent": 19, "width_of_hyperbolic_range_eV": 0.0, "absorption_of_a_small_sphere_in_water_um2_per_um3": {"400 to 700 nm": 13, "700 to 1350 nm": 4.3}, "mean_interband_ε2_from_800_to_2500_nm": 23}, "ground_state": {"method": "r²SCAN", "program": "dft", "energy_above_hull_meV_per_atom": 76, "magnetic_order": "none"}, "notes_on_the_results": {"notes": ["The free electrons' plasma energy is 2.87 eV (3.4 along a, 3.0 along b and 2.0 along c). The plasmon is given for light polarised along a, where the crystal conducts best. That polarisation's ε₁ first rises through zero at 0.87 eV, but with an ε₂ of 18 that is too damped to count as a plasmon. The lowest zero that is sharp, or has little loss, is the plasmon at 12.29 eV.", "Up to 8 eV, the mean ε₂ of the transitions between bands has a local peak of 27 at 1.7 eV. For light polarised along a, the ε₂ of the transitions between bands is already over 1 at 0.3 eV, the lowest energy that is looked at, so no onset is given. A clear window, in which it stays under 1 just above the plasmon, is looked for only where the plasmon lies under 5 eV.", "At 633 nm, depending on the polarisation, it reflects 52% along a, 56% along b and 52% along c, a contrast of 4 points.", "The absorption of a small sphere of it in water has no strong, clear peak between 0.5 and 5 eV, but rises to 75 μm² per μm³ by 5 eV. The sphere's plasmon needs ε₁ near −3.5 and a small ε₂.", "From 2.24 eV to 3.03 eV, ε₁ is negative for one polarisation and positive for another, and that is the widest of several such stretches. But to count as hyperbolic it has to be larger in size than ε₂ in both, and no such range is 0.05 eV wide. Within that stretch it comes nearest at 2.43 eV, where ε is 0.76 + 21i along a, −4.7 + 22i along b and 4.9 + 22i along c."]}, "run_times": {"this_property": ["r²SCAN single point with independent-particle optics (11 atoms, 240 k-points, 60-point k-mesh for the optics, 166 bands, k·p interpolation between the k-points): 95 s on 4 vCPUs (Intel Xeon)."]}}